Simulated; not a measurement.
{"formula": "Mg8Co", "space_group": "I4/mmm", "property": "relaxed structure and formation energy", "method": {"name": "r²SCAN", "program": "dft", "known_error": "On magnetic metals in our tests, it missed measured formation enthalpies by 0.08 eV per atom and volumes by 2% on average. Its competing phases and elements may have used any of our builds. Put on one zero, their energies agreed within 0.13 meV per atom in nine of ten, but about one magnetic run in fifty ended in another state."}, "notes": ["A learned potential took the relaxation's first steps, and DFT finished it. No distortion of lower symmetry was looked for, except any that an order of spins or orbitals brings, so the crystal may be unstable against one.", "The hull is built from a list of measured and predicted phases of these elements, in the same method. Most of those were relaxed by a learned potential and then loosely by DFT, which in a few left the potential's cell as it was.", "In our tests the cohesive energies of 22 transition metals missed by 0.4 eV per atom on average, and a compound carries its elements' errors in proportion.", "The states at the Fermi level are averaged over about 0.1 eV.", "A label such as Mg1 counts that element's sites, in the structure's order.", "The formation energy is relative to hcp Mg and ferromagnetic fcc Co (lower in r²SCAN than its usual form).", "Our list of phases has no other structure of this formula, so none was compared.", "r²SCAN puts the magnetic metals Cr, Fe and Co too low in energy beside many of their compounds, so one that has been made can seem unstable, most of all where that element is among its competing phases. In our tests, the formation energies of CoSb, Co₂P, Zr₂Co, HfCo₂, FeGe, FeSi and Cr₃Si lay about 0.1 to 0.2 eV per atom above measured ones, but those of Pt's alloys with Cr or Fe (CrPt₃, FePt, FePt₃ and Fe₃Pt) lay about as far below.", "r²SCAN can give a metal moments that are too large, or that the real one lacks, and can choose the wrong order."], "structure": {"cell": {"a": 10.344, "c": 3.453}, "sites": [["Mg", "8h", 0.3513, 0.3513, 0], ["Mg", "8i", 0.3318, 0, 0], ["Co", "2a", 0, 0, 0]], "relaxed_in": "r²SCAN", "before_relaxation": {"source": "a calculated one from the Alexandria database", "space_group": "I4/mmm", "cell": {"a": 10.182, "c": 3.551}, "sites": [["Mg", "8h", 0.3521, 0.3521, 0], ["Mg", "8i", 0.3302, 0, 0], ["Co", "2a", 0, 0, 0]]}}, "values": {"formation_energy_eV_per_atom": 0.089, "energy_above_hull_meV_per_atom": 89, "cohesive_energy_eV_per_atom": 1.96, "band_gap_eV": 0.0, "states_at_fermi_level_per_eV_per_atom": 0.35, "unenhanced_sommerfeld_coefficient_mJ_per_K2_per_mol_of_atoms": 0.84, "density_g_per_cm3": 2.28, "volume_Å3_per_atom": 20.53, "magnetic_order": "antiferromagnetic", "kind_of_order_is_decided_in_this_method": true, "net_moment_μB_per_formula_unit": 0.0, "dimensions_of_bonding": 3, "is_polar": false, "nearest_neighbours_Å": {"Mg–Co": 2.78, "Mg–Mg": 2.99}, "neighbours": {"Mg1": "2 Co at 2.78 Å and 12 Mg at 2.99 to 3.64 Å", "Mg2": "13 Mg (8 at 2.99 to 3.01 and 5 at 3.45 to 3.64 Å) and 1 Co at 3.43 Å", "Co": "8 Mg at 2.78 Å [cube]"}, "shortest_distances_of_other_pairs_Å": {"Co–Co": 3.45}, "lowest_mixture_of_other_formulas": [{"formula": "Mg", "share_of_atoms": 0.889}, {"formula": "Co", "share_of_atoms": 0.111}], "energy_above_that_mixture_meV_per_atom": 89}, "run_times": {"relaxation_and_ground_state": ["The learned potential PET-OMat, first guess at the structure, which DFT may not use (9 atoms): 8 s on 4 vCPUs (Intel Xeon).", "r²SCAN single point, 5 runs (9 atoms): from 16 s (375 k-points, light settings) to 41 s (384 k-points, spin-polarised, light settings) on 4 vCPUs (Intel Xeon), summing to 2.5 min.", "r²SCAN single point, 8 runs (spin-polarised): from 9 s (18 atoms, 160 k-points, light settings) to 38 s (36 atoms, 80 k-points, light settings) on 16 vCPUs, summing to 3.0 min.", "r²SCAN relaxation, 3 runs (spin-polarised): from 12 s (9 atoms, 375 k-points, 5 steps) to 27 s (18 atoms, 324 k-points, 4 steps) on 16 vCPUs (AMD EPYC), summing to 66 s.", "r²SCAN relaxation, 2 runs (18 atoms, spin-polarised): 4.0 min (120 k-points, 7 steps) and 11 min (288 k-points, 8 steps) on 32 vCPUs.", "r²SCAN single point, 3 runs (18 atoms, spin-polarised): from 2.8 min to 3.9 min (both of those: 288 k-points) on 16 vCPUs, summing to 10 min.", "r²SCAN single point with band energies (18 atoms, 324 k-points, bands at 90 k-points, spin-polarised): 26 s on 16 vCPUs (AMD EPYC).", "Together these used 12 vCPU-hours."]}}